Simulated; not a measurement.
{"formula": "Al2O3", "crystal": "Al2O3", "space_group": "R-3c", "property": "how much a point defect lowers the lattice thermal conductivity", "of": {"defect": "C on O's site", "site": "18e (0.3063, 0, 0.25)", "charge": -1, "unpaired_electrons": 1, "guest's_distance_from_that_site_in_r²SCAN_Å": 0.02, "masses_amu": {"C": 12.0, "O": 16.0}, "1e20_per_cm3_as_percent_of_the_atoms": 0.085}, "series": ["Defects on O's site in Al2O3, at a charge of −1, as scatterers of heat", "C on O's site in Al2O3, at each charge, as a scatterer of heat", "C on O's site in different crystals, at a charge of −1, as a scatterer of heat"], "method": {"programs": "VASP 6.6.1 for the forces, phono3py 4.13 for three-phonon scattering and the Boltzmann equation, FourPhonon 1.3 for four-phonon scattering, and our own scripts for the sum over the three lowest branches, isotope scattering (by Tamura's formula), relaxations, force constants and T-matrix", "steps": ["The defect's spin and starting structure were taken from a separate search of ours in VASP, among several structures. By that search's energies in r²SCAN, set against HSE06's band edges, this is its stable charge for Fermi levels from 3.93 to 5.85 eV above the valence-band top, in a gap of 8.11 eV.", "It was relaxed in r²SCAN in supercells of 80 and 160 sites, and from r²SCAN's structure in HSE06 and in PBEsol in 80, each at that method's own lattice constants, in a uniform background charge, with its spin held. Its distances and stretching constants are given for the large supercell in r²SCAN, and for the small one in the other two. ", "In each of those, force constants were calculated for the guest and its first neighbours, and for any far-moved or spin-bearing atoms and their neighbours, by moves of ±0.02 Å, with symmetry used for equivalent atoms. In r²SCAN's small supercell that was done for the nearest 17 atoms, out to about the second neighbours, and every method takes the outer ones' part from there. HSE06 and PBEsol take the change from the small supercell to the large one from r²SCAN. Further out, to about 8 Å, the change in the force constants comes from the defect's strain and the pure crystal's third-order constants.", "Each phonon's rate of scattering is the T-matrix's, which holds to all orders for one defect in an endless crystal (after Mingo and others, 2010). It's averaged over the defect's orientations, multiplied by the concentration, and added to the phonon's other rates. A rate that is given for a frequency is a weighted mean over the phonons within about 12% of it, each scaled to it as the fourth power (or within about 20% and as the square, for the pure crystal's). So near a sharp resonance it can be far from the rate at that very frequency. Mass and bonds interfere, so their separate parts don't add up to the whole. A resonance here is a frequency at which one scattering channel's phase shift rises through an odd multiple of π/2, where that channel scatters as strongly as it can. It may be sharp or very broad, and is counted only if the shift goes on by at least 0.1π before it falls back. The shifts are found with the crystal's spectrum smoothed over about 0.2% of its highest frequency, so a resonance that needs a sharper feature of that spectrum, such as a flat band's edge, isn't counted. In 200 tests on coarser grids of frequencies and wavevectors, 96% gave the same result within 3%. In the others the lowest resonance moved by up to 60%, or was found on only one grid.", "The pure crystal was relaxed in each method, at 0 K and with no thermal expansion. HSE06's was relaxed in r²SCAN with the hybrid's change in the forces and stress added, as found in a supercell of 80 atoms.", "Its harmonic force constants come from moving each atom by ±0.02 Å, in r²SCAN in a supercell of 160 atoms. HSE06's and PBEsol's are those, plus the method's own difference from r²SCAN in 80 atoms. Each supercell has one k-point, away from Γ, and a cutoff of 420 eV. The dipoles' long-range part has VASP's Born charges in PBEsol, and the electronic permittivity in r²SCAN from our DFT code. It's multiplied by 1.01 in HSE06 and 0.92 in PBEsol, as fitted to their distant force constants.", "Its third- and fourth-order constants were fitted to the forces in small, randomly shaken supercells, in r²SCAN and in PBEsol. HSE06 has no fit of its own. It takes r²SCAN's, with the third order multiplied by 0.99, the ratio of the two methods' cubic forces in one shaken supercell.", "The conductivity is the lattice's alone, with three-phonon, four-phonon and natural isotope scattering, and is a mean over directions unless one is named. Relaxation times were summed over a mesh of 2,535 wavevectors, except in the three lowest branches, which our own script summed over 6,000 distinct ones that crowd towards Γ. There the three- and four-phonon rates are interpolated, with the three-phonon ones near Γ calculated on meshes two and four times as fine. For longer waves than were calculated, both are taken to fall as the square of the frequency. What the full solution of the Boltzmann equation adds to the relaxation times' result was taken from a mesh of 441 wavevectors, and the tunnelling between branches was added."], "known_error": "This method missed our pass mark against measurements at 300 K. For 11 impurities that give few free carriers, r²SCAN's added thermal resistivity is typically off by a factor of 1.6, either way, where the mark was 1.5. The worst three are off by 2.5 to 3, and the conductivity itself typically by 22%. Of 21 pairs of their samples that differ clearly, 15 are in the right order. A twelfth impurity gave no result. No oxide is in that check. It's much worse for dopants that give free carriers. For five in Si, 3C-SiC and GaN, the measured added resistivity is typically four times r²SCAN's, and can be far more, probably because the carriers' own scattering is left out. So these values aren't those of a crystal with that many free carriers. The change in the force constants is cut off beyond the nearest atoms, in every method alike. Against r²SCAN's own forces for a frozen sound wave, on ten dopants, that put the bonds' part of the scattering off by about 10% in the middle of the acoustic band, and by a typical factor of 1.5 (2.7 at worst) at the lowest frequencies tested, either way. Against published calculations of 12 defects, r²SCAN's added resistivity is within 40% for nine. For three shallow dopants it's about two to four times smaller than theirs, which we haven't explained."}, "results": {"r²SCAN": {"mean_conductivity_at_300_K_without_free_carriers_W_per_m_K": {"pure": 38.8, "1e17 per cm³": 38.8, "1e18 per cm³": 38.8, "1e19 per cm³": 38.5, "1e20 per cm³": 36.1, "1e21 per cm³": 26.7}, "defects_per_cm3_that_lower_it_by": {"a tenth": 1.6e+20, "half": "over 1e21"}, "with_1e20_defects_per_cm3": {"fall_at_300_K_percent": 7.0, "added_thermal_resistivity_at_300_K_m_K_per_kW": 1.9, "conductivity_at_300_K_with_part_of_the_scattering_W_per_m_K": {"the change of mass alone": 38.7, "the change of the bonds alone": 36.1}, "other_conductivities_W_per_m_K": {"across c, at 300 K": {"pure": 38.9, "with_defects": 36.2}, "along c, at 300 K": {"pure": 38.7, "with_defects": 36.0}, "at 200 K": {"pure": 76.0, "with_defects": 67.6}, "at 400 K": {"pure": 26.5, "with_defects": 25.2}, "at 600 K": {"pure": 16.7, "with_defects": 16.2}, "with boundaries that limit free paths to 20 nm, at 300 K": {"pure": 13.3, "with_defects": 12.3}, "with boundaries that limit free paths to 100 nm, at 300 K": {"pure": 22.5, "with_defects": 20.5}, "with boundaries that limit free paths to 1000 nm, at 300 K": {"pure": 32.2, "with_defects": 29.6}}, "below_which_half_of_the_heat_is_carried_by_relaxation_times_at_300_K": {"frequency_THz": {"pure": 5.1}, "free_path_nm": {"pure": 53}}, "mean_scattering_rates_of_phonons_at_300_K_per_ns": {"2 THz": {"by_the_defects": 0.11, "by_their_mass_alone": 0.0015, "by_their_bonds_alone": 0.11, "in_the_pure_crystal": 33}, "3 THz": {"by_the_defects": 0.56, "by_their_mass_alone": 0.0073, "by_their_bonds_alone": 0.57, "in_the_pure_crystal": 75}, "4 THz": {"by_the_defects": 1.9, "by_their_mass_alone": 0.023, "by_their_bonds_alone": 1.9, "in_the_pure_crystal": 130}, "6 THz": {"by_the_defects": 21, "by_their_mass_alone": 0.11, "by_their_bonds_alone": 23, "in_the_pure_crystal": 260}, "8 THz": {"by_the_defects": 70, "by_their_mass_alone": 0.27, "by_their_bonds_alone": 72, "in_the_pure_crystal": 360}, "12 THz": {"by_the_defects": 96, "by_their_mass_alone": 5.4, "by_their_bonds_alone": 97, "in_the_pure_crystal": 350}}}, "lowest_resonance": {"frequency_THz": 7.9}, "the_guest's_neighbours": [{"to": "2 Al", "distance_Å": 1.88, "stretching_constant_eV_per_Å2": 14.7}, {"to": "2 Al", "distance_Å": 1.96, "stretching_constant_eV_per_Å2": 8.4}], "O's_neighbours_in_the_pure_crystal": [{"to": "2 Al", "distance_Å": 1.85, "stretching_constant_eV_per_Å2": 6.7}, {"to": "2 Al", "distance_Å": 1.97, "stretching_constant_eV_per_Å2": 1.5}], "principal_stiffnesses_against_moving_that_atom_alone_eV_per_Å2": {"C": [14.0, 27.8, 35.8], "O in the pure crystal": [12.8, 19.9, 25.5]}}, "HSE06": {"mean_conductivity_at_300_K_without_free_carriers_W_per_m_K": {"pure": 36.7, "1e17 per cm³": 36.7, "1e18 per cm³": 36.6, "1e19 per cm³": 36.4, "1e20 per cm³": 34.2, "1e21 per cm³": 25.4}, "defects_per_cm3_that_lower_it_by": {"a tenth": 1.6e+20, "half": "over 1e21"}, "with_1e20_defects_per_cm3": {"fall_at_300_K_percent": 6.7, "added_thermal_resistivity_at_300_K_m_K_per_kW": 2.0, "conductivity_at_300_K_with_part_of_the_scattering_W_per_m_K": {"the change of mass alone": 36.6, "the change of the bonds alone": 34.2}, "other_conductivities_W_per_m_K": {"across c, at 300 K": {"pure": 36.7, "with_defects": 34.3}, "along c, at 300 K": {"pure": 36.6, "with_defects": 34.2}, "at 200 K": {"pure": 71.3, "with_defects": 63.7}, "at 400 K": {"pure": 25.2, "with_defects": 24.0}, "at 600 K": {"pure": 15.9, "with_defects": 15.5}, "with boundaries that limit free paths to 20 nm, at 300 K": {"pure": 12.9, "with_defects": 11.9}, "with boundaries that limit free paths to 100 nm, at 300 K": {"pure": 21.5, "with_defects": 19.7}, "with boundaries that limit free paths to 1000 nm, at 300 K": {"pure": 30.5, "with_defects": 28.1}}, "below_which_half_of_the_heat_is_carried_by_relaxation_times_at_300_K": {"frequency_THz": {"pure": 5.1}, "free_path_nm": {"pure": 51}}, "mean_scattering_rates_of_phonons_at_300_K_per_ns": {"2 THz": {"by_the_defects": 0.12, "by_their_mass_alone": 0.0015, "by_their_bonds_alone": 0.12, "in_the_pure_crystal": 35}, "3 THz": {"by_the_defects": 0.6, "by_their_mass_alone": 0.0075, "by_their_bonds_alone": 0.6, "in_the_pure_crystal": 80}, "4 THz": {"by_the_defects": 2.0, "by_their_mass_alone": 0.023, "by_their_bonds_alone": 2.1, "in_the_pure_crystal": 140}, "6 THz": {"by_the_defects": 24, "by_their_mass_alone": 0.12, "by_their_bonds_alone": 26, "in_the_pure_crystal": 280}, "8 THz": {"by_the_defects": 71, "by_their_mass_alone": 0.26, "by_their_bonds_alone": 73, "in_the_pure_crystal": 380}, "12 THz": {"by_the_defects": 97, "by_their_mass_alone": 5.7, "by_their_bonds_alone": 99, "in_the_pure_crystal": 380}}}, "lowest_resonance": {"frequency_THz": 7.7}, "the_guest's_neighbours": [{"to": "2 Al", "distance_Å": 1.88, "stretching_constant_eV_per_Å2": 14.7}, {"to": "2 Al", "distance_Å": 1.96, "stretching_constant_eV_per_Å2": 8.3}], "O's_neighbours_in_the_pure_crystal": [{"to": "2 Al", "distance_Å": 1.85, "stretching_constant_eV_per_Å2": 6.4}, {"to": "2 Al", "distance_Å": 1.97, "stretching_constant_eV_per_Å2": 1.4}], "principal_stiffnesses_against_moving_that_atom_alone_eV_per_Å2": {"C": [13.8, 27.7, 35.5], "O in the pure crystal": [12.7, 19.8, 25.4]}}, "PBEsol": {"mean_conductivity_at_300_K_without_free_carriers_W_per_m_K": {"pure": 35.9, "1e17 per cm³": 35.9, "1e18 per cm³": 35.9, "1e19 per cm³": 35.6, "1e20 per cm³": 33.5, "1e21 per cm³": 24.7}, "defects_per_cm3_that_lower_it_by": {"a tenth": 1.6e+20, "half": "over 1e21"}, "with_1e20_defects_per_cm3": {"fall_at_300_K_percent": 6.8, "added_thermal_resistivity_at_300_K_m_K_per_kW": 2.0, "conductivity_at_300_K_with_part_of_the_scattering_W_per_m_K": {"the change of mass alone": 35.8, "the change of the bonds alone": 33.4}, "other_conductivities_W_per_m_K": {"across c, at 300 K": {"pure": 36.1, "with_defects": 33.7}, "along c, at 300 K": {"pure": 35.5, "with_defects": 33.0}, "at 200 K": {"pure": 69.5, "with_defects": 62.0}, "at 400 K": {"pure": 24.7, "with_defects": 23.5}, "at 600 K": {"pure": 15.6, "with_defects": 15.1}, "with boundaries that limit free paths to 20 nm, at 300 K": {"pure": 12.7, "with_defects": 11.8}, "with boundaries that limit free paths to 100 nm, at 300 K": {"pure": 21.2, "with_defects": 19.4}, "with boundaries that limit free paths to 1000 nm, at 300 K": {"pure": 29.9, "with_defects": 27.6}}, "below_which_half_of_the_heat_is_carried_by_relaxation_times_at_300_K": {"frequency_THz": {"pure": 5.0}, "free_path_nm": {"pure": 49}}, "mean_scattering_rates_of_phonons_at_300_K_per_ns": {"2 THz": {"by_the_defects": 0.13, "by_their_mass_alone": 0.0017, "by_their_bonds_alone": 0.13, "in_the_pure_crystal": 36}, "3 THz": {"by_the_defects": 0.68, "by_their_mass_alone": 0.0083, "by_their_bonds_alone": 0.68, "in_the_pure_crystal": 81}, "4 THz": {"by_the_defects": 2.3, "by_their_mass_alone": 0.026, "by_their_bonds_alone": 2.3, "in_the_pure_crystal": 140}, "6 THz": {"by_the_defects": 27, "by_their_mass_alone": 0.14, "by_their_bonds_alone": 29, "in_the_pure_crystal": 280}, "8 THz": {"by_the_defects": 71, "by_their_mass_alone": 0.3, "by_their_bonds_alone": 73, "in_the_pure_crystal": 360}, "12 THz": {"by_the_defects": 94, "by_their_mass_alone": 6.7, "by_their_bonds_alone": 96, "in_the_pure_crystal": 380}}}, "lowest_resonance": {"frequency_THz": 10}, "the_guest's_neighbours": [{"to": "2 Al", "distance_Å": 1.88, "stretching_constant_eV_per_Å2": 14.3}, {"to": "2 Al", "distance_Å": 1.97, "stretching_constant_eV_per_Å2": 8.1}], "O's_neighbours_in_the_pure_crystal": [{"to": "2 Al", "distance_Å": 1.86, "stretching_constant_eV_per_Å2": 6.4}, {"to": "2 Al", "distance_Å": 1.97, "stretching_constant_eV_per_Å2": 1.6}], "principal_stiffnesses_against_moving_that_atom_alone_eV_per_Å2": {"C": [12.4, 25.9, 33.7], "O in the pure crystal": [11.6, 18.5, 23.9]}}}, "agreement": "At 300 K, 1e20 of these defects per cm³ lower the mean conductivity by 7% in r²SCAN, 6.7% in HSE06 and 6.8% in PBEsol. So the methods agree closely on the added resistivity, whose largest value is 1.05 times the smallest. Beside that of the O that it replaces, the guest's mean stiffness is 33% higher in r²SCAN, 33% higher in HSE06 and 33% higher in PBEsol. In every method the change of the bonds alone scatters more than that of mass. The lowest resonance is at 7.9 THz in r²SCAN, 7.7 THz in HSE06 and 10 THz in PBEsol.", "structure": {"host": {"cell_in_Å": {"r²SCAN": {"a": 4.754, "c": 12.98}, "HSE06": {"a": 4.751, "c": 12.973}, "PBEsol": {"a": 4.773, "c": 13.008}}, "sites_in_r²SCAN": [["Al", "12c", 0.0, 0.0, 0.1482], ["O", "18e", 0.3063, 0.0, 0.25]], "starting_structure": "a measured one from the Crystallography Open Database"}, "the_guest's_place_in_r²SCAN_as_fractions_of_the_cell": [0.311, 0.0, 0.25], "nearby_atoms_in_r²SCAN_in_Å_from_the_guest_with_x_along_a_and_y_in_the_plane_of_a_and_b": [["C", 0.0, 0.0, 0.0], ["Al", 0.94, 1.38, -0.86], ["Al", 0.94, -1.38, 0.86], ["Al", -1.47, 0.09, -1.3], ["Al", -1.47, -0.09, 1.3], ["O", -2.3, 1.31, -0.01], ["O", -2.3, -1.31, 0.01], ["O", -0.76, -1.47, -2.16], ["O", -0.76, 1.47, 2.16], ["O", -0.57, 1.42, -2.26], ["O", -0.57, -1.42, 2.26], ["O", 1.67, 0.13, -2.22], ["O", 1.67, -0.13, 2.22], ["O", 0.17, 2.89, -0.02], ["O", 0.17, -2.89, 0.02], ["O", 2.62, -1.28, 0.02], ["O", 2.62, 1.28, -0.02]]}, "notes": {"on all the methods": ["These values are for this defect alone, spread at random, with no clusters or precipitates. The higher concentrations may be far more than the crystal can dissolve.", "A charged defect comes with free carriers or with other defects that balance its charge, and their own scattering is left out, as is any heat that carriers conduct. For a shallow dopant, the free carriers can scatter more than the dopant does.", "The charge's pull on the ions is included only within the supercell. In 16 tests in r²SCAN, carrying it on to 11 Å by Coulomb's law typically raised the added resistivity by about 10% (from −4 to +21%), so it's probably a little low here, unless other charges screen that pull. The rates at the lowest frequencies typically rose by half, and at most nearly threefold, while some others fell. In 56 more tests it moved the lowest resonance by over 10% in about a tenth, and at most by a factor of two.", "Scattering by the defect's spin, or by its hopping between equivalent distortions, is left out.", "Spin–orbit coupling is left out.", "In r²SCAN, the added resistivity at 1e20 per cm³ changes by 0.29% without the finest mesh of wavevectors, by relaxation times, and by 13% if the second neighbours' own force constants come from the strain alone.", "One of the pure crystal's shear moduli can be found from its long waves in two ways, which elasticity requires to agree. As speeds of sound, they differ by 7% in r²SCAN, probably from errors in the supercell's most distant force constants. ", "The pure crystal's own force constants and scattering rates were calculated once beforehand, in 304 core-hours, which the runs below leave out.", "VASP prints its BRMIX warning once in a charged cell's first, rough run, since that starts from neutral atoms' density. That one is harmless."]}, "run_times": ["r²SCAN relaxation in VASP (80 atoms): 387 s on 16 vCPUs (AMD EPYC).", "r²SCAN force constants in VASP, 3 runs (80 atoms): 541 to 1,984 s each on 16 vCPUs (AMD EPYC, Intel Xeon).", "the change in the force constants, and the supercell's stability, 4 runs: 1 to 2 s each on 4 vCPUs (AMD EPYC, Intel Xeon).", "r²SCAN relaxation in VASP (160 atoms): 738 s on 32 vCPUs (Intel Xeon).", "r²SCAN force constants in VASP, 3 runs (160 atoms): 1,078 to 1,505 s each on 32 vCPUs (AMD EPYC, Intel Xeon).", "the T-matrix, and the Boltzmann equation in phono3py, 3 runs: 192 to 254 s each on 16 vCPUs (AMD EPYC, Intel Xeon).", "the scattering's phase shifts, for any resonances, 3 runs: 73 to 91 s each on 16 vCPUs (Intel Xeon).", "HSE06 relaxation in VASP (80 atoms): 876 s on 16 vCPUs (AMD EPYC).", "HSE06 single point, with the orbitals' phases, in VASP (80 atoms): 464 s on 16 vCPUs (Intel Xeon).", "HSE06 force constants in VASP, 3 runs (80 atoms): 1,967 to 2,803 s each on 16 vCPUs (AMD EPYC).", "PBEsol relaxation in VASP (80 atoms): 131 s on 16 vCPUs (AMD EPYC).", "PBEsol force constants in VASP (80 atoms): 1,527 s on 16 vCPUs (AMD EPYC)."]}